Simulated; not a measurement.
{"title": "HF breaking the Ge–Si dimer bond of (*Si)₂(*SiH)GeH, on Si₀.₅Ge₀.₅(100)-(2×1), with one H on each dimer atom, at site 3", "sort": "cleavage of a dimer bond", "process": "chemical etching, by neutral molecules or atoms in a vacuum, with no ions, light or solvent", "equation": "(*Si)₂(*SiH)GeH + HF(g) → (*Si)₂GeHF + *SiH₂", "notation": "A star marks an atom that is bound to the rest of the solid, a dot a dangling bond, and (g) one molecule or atom in the gas.", "surface": "Si₀.₅Ge₀.₅(100)-(2×1), with one H on each dimer atom.", "molecules": ["HF, hydrogen fluoride"], "series": [{"series": "A molecule breaks one of a surface atom's bonds (the proton's relay: none; the surface: Si₀.₅Ge₀.₅(100)-(2×1), with one H on each dimer atom; the site: 3; the bond: to *SiH (a dimer bond); the atom's end groups: H; the atom's bonds to the solid: 3)", "what_changes": "the etchant", "here": "HF"}, {"series": "A molecule breaks one of a surface atom's bonds (the etchant: HF; the proton's relay: none; the surface: Si₀.₅Ge₀.₅(100)-(2×1), with one H on each dimer atom; the site: 3; the atom's end groups: H; the atom's bonds to the solid: 3; the kind of bond: one to the solid)", "what_changes": "the bond", "here": "to *SiH (a dimer bond)"}, {"series": "A molecule breaks one of a surface atom's bonds (the etchant: HF; the proton's relay: none; the surface: Si₀.₅Ge₀.₅(100)-(2×1), with one H on each dimer atom; the site: 3; the bond: to *SiH (a dimer bond); the atom's bonds to the solid: 3)", "what_changes": "the atom's end groups", "here": "H"}, {"series": "A molecule breaks one of a surface atom's bonds (the etchant: HF; the proton's relay: none; the atom's end groups: H; the atom's bonds to the solid: 3; the kind of bond: one to the solid)", "what_changes": "the surface and its site, and where an atom has unlike bonds the one that breaks", "here": "Si₀.₅Ge₀.₅(100)-(2×1), with one H on each dimer atom; site 3; (*Si)₂(*SiH)GeH; bond to *SiH (a dimer bond)"}], "method": {"slab": "The slab was cut from the bulk crystal, with 7 atomic layers and an H-capped back. The lowest 2 layers and their H are held. For this record DFT relaxed all but the 32 held atoms of the slab's 80 (Ge₂₈Si₂₈H₂₄), in a periodic cell of 11.07 by 11.07 Å at 90° (1.22 nm²) that is 25 Å high.", "dft": "Plane-wave PAW DFT, with a cutoff of 570 eV (around which the plane waves fade out), a 2×2 mesh of k-points shifted from Γ by 0.5 and 0.5 of a step, Gaussian smearing of 0.01 eV and a dipole correction. Each gas is one molecule in a box, at the same cutoff. Structures were converged on r²SCAN+rVV10's own forces, to 0.03 eV/Å unless a doubt says otherwise, by our optimiser, in which a learned potential only chooses the next point. Each energy is then a single point with a search for lower electronic states, magnetic ones included. The values in HSE06-D3(BJ), rev-vdW-DF2, RPBE and ωB97M-V are such single points on r²SCAN+rVV10's structures, and not those methods' own minima or saddles. RPBE has no dispersion term, so can put a state that dispersion binds, as it does a large adsorbed molecule, far too high.", "search": "Paths were searched with the potential PET-MAD (PET-MAD-S 1.6, learned from r²SCAN without spin), with D3(BJ) added. From 1 choice of reacting atoms it relaxed 112 poses with the bonds half made, tried to climb from 16 of them to saddles, and drove the bonds from 10 other starts, and found 21 paths, repeats included. 2 of the lowest paths were then tried in DFT. The record gives one that runs downhill from the gas if there is one, and otherwise the lowest, preferring those without side reactions. Each saddle has a negative curvature in DFT, and was followed down on both sides. A lower path, or another reaction altogether, may exist. Any barrier between the gas and the path's start wasn't searched for in DFT. Beside those counts, a second search from 37 new starts, with another learned potential, offered DFT one further path. DFT also relaxed an adsorbed form that an earlier search had met on this surface, for this step or another. That gave the adsorbed complex.", "zero_point_terms": "They are harmonic, from the vibrations of 10 atoms at and around the reacting bonds, with all the others held.", "warnings": "The optimiser's points go through the program's interface for dynamics, which can warn of a trajectory's energy whenever the search jumps to an unrelated structure. A real change of electronic state at a given structure shows against its single point, and is then listed as a doubt."}, "known_errors": ["Where 17 saddles from the same search were set against experiments, mostly for small molecules on silicon and metals, r²SCAN+rVV10's energy from the gas was off by 0.38 eV on average (70% of their mean size), and too low in 16. Against seven measured activation energies of eliminations from silanes, halodisilanes and germanes in the gas, r²SCAN+rVV10 with zero-point terms was off by 0.18 eV on average (8%), and missed our mark on the changes between like reactions (0.28 eV off, or about 100% of their mean size). On those molecules ωB97M-V (7%) and CCSD(T) (5%) met our marks. The highest step of one atom's removal didn't predict the measured activation energies of eight whole etches of Si and SiO₂, and missed our mark. Three of those, all by halogens or their atoms, had a stage for which no path to a stable product was found, and the other five were off by 0.8 eV on average (about 80%).", "In a random 44 steps with a whole barrier, a harder search from another seed moved that by a mean 0.04 eV (3%), and lowered no highest saddle by over 0.05 eV, but in two it found only a barrier 0.3 or 0.5 eV (5 or 48%) higher. Of eight with a partial or stray path, it lowered one by 1.05 eV (75% of those barriers' mean). Of 11 with no barrier, it gave a saddle in one. ", "Energies are electronic ones, extrapolated to no smearing, with no zero-point, thermal or entropy terms and no spin–orbit coupling. They hold for this slab and coverage, and the slab's size wasn't varied for this case."], "doubts": ["The alloy is one random arrangement, with each layer half Ge and every dimer Si–Ge, whereas Ge gathers at a real face."], "reacting_bonds": {"mechanism_searched": "The reacting Ge atom gains F, and the Si atom from which it parts gains H.", "site_and_mechanism": "directly", "bonds_to_form": ["Ge50–F81", "Si53–H82"], "bonds_to_break": ["F81–H82", "Ge50–Si53"]}, "outcome": "One saddle was found on the path.", "values": [{"quantity": "barrier", "definition": "The energy of the saddle less that of the adsorbed complex. The path itself starts 0.07 eV above the latter, and no barrier between those two was calculated.", "eV": {"r²SCAN+rVV10": 1.63, "HSE06-D3(BJ)": 1.66, "rev-vdW-DF2": 1.45, "RPBE": 1.5, "ωB97M-V": 1.82}, "agreement": "The slab's 4 methods with dispersion span 0.37 eV, or 23% of r²SCAN+rVV10's value.", "zero_point_term_to_add_eV": {"r²SCAN+rVV10": -0.07}}, {"quantity": "saddle's energy from the gas", "definition": "The energy of the saddle less that of the reactants apart. It's negative where the saddle lies below the gas's level.", "eV": {"r²SCAN+rVV10": 1.39, "HSE06-D3(BJ)": 1.47, "rev-vdW-DF2": 1.26, "RPBE": 1.53, "ωB97M-V": 1.61}, "agreement": "The slab's 4 methods with dispersion agree on the sign, and span 0.35 eV, or 25% of r²SCAN+rVV10's value. RPBE, without dispersion, has the same sign as r²SCAN+rVV10.", "zero_point_term_to_add_eV": {"r²SCAN+rVV10": -0.02}}, {"quantity": "reverse barrier", "definition": "The energy of the saddle less that of the path's end.", "eV": {"r²SCAN+rVV10": 1.82, "HSE06-D3(BJ)": 1.75, "rev-vdW-DF2": 1.62, "RPBE": 1.57, "ωB97M-V": 2.05}, "agreement": "The slab's 4 methods with dispersion span 0.43 eV, or 24% of r²SCAN+rVV10's value.", "zero_point_term_to_add_eV": {"r²SCAN+rVV10": -0.04}}, {"quantity": "largest rise", "definition": "Each method's own largest rise from one state to a later one, between the reactants and the products, among the states that it calculated. In r²SCAN+rVV10 it's from the adsorbed complex to the saddle.", "eV": {"r²SCAN+rVV10": 1.63, "HSE06-D3(BJ)": 1.66, "rev-vdW-DF2": 1.45, "RPBE": 1.53, "ωB97M-V": 1.82}, "agreement": "The slab's 4 methods with dispersion span 0.37 eV, or 23% of r²SCAN+rVV10's value.", "zero_point_term_to_add_eV": {"r²SCAN+rVV10": -0.07}}, {"quantity": "adsorption energy", "definition": "The energy of the adsorbed complex less that of the reactants apart. It's negative where the gas binds, before it reacts. Only places near the reacting sites were searched.", "eV": {"r²SCAN+rVV10": -0.24, "HSE06-D3(BJ)": -0.19, "rev-vdW-DF2": -0.2, "RPBE": 0.03, "ωB97M-V": -0.22}, "agreement": "The slab's 4 methods with dispersion agree on the sign, and span 0.05 eV, or 21% of r²SCAN+rVV10's value.", "zero_point_term_to_add_eV": {"r²SCAN+rVV10": 0.05}}, {"quantity": "reaction energy", "definition": "The energy of the path's end less that of the reactants apart. It's negative where the step releases energy. The product is the minimum in which this path ends, and may not be the lowest.", "eV": {"r²SCAN+rVV10": -0.43, "HSE06-D3(BJ)": -0.28, "rev-vdW-DF2": -0.36, "RPBE": -0.04, "ωB97M-V": -0.44}, "agreement": "The slab's 4 methods with dispersion agree on the sign, and span 0.16 eV, or 37% of r²SCAN+rVV10's value. RPBE, without dispersion, has the same sign as r²SCAN+rVV10.", "zero_point_term_to_add_eV": {"r²SCAN+rVV10": 0.02}}, {"quantity": "reaction energy to the lowest product found", "definition": "The same equation's energy, to the lowest product found, which was built from another form of it by exchanging the places of unlike groups on one or two atoms, and relaxed by DFT. No path to that product was calculated. This case's series take this value. Its route or site: directly. In it Ge50 is bonded to H74, F81, Si47 and Si42; Si53 is bonded to H82, H77, Ge46 and Ge45; F81 is bonded to Ge50; H82 is bonded to Si53.", "eV": {"r²SCAN+rVV10": -0.54, "HSE06-D3(BJ)": -0.36, "rev-vdW-DF2": -0.45, "RPBE": -0.07, "ωB97M-V": -0.57}, "agreement": "The slab's 4 methods with dispersion agree on the sign, and span 0.21 eV, or 39% of r²SCAN+rVV10's value. RPBE, without dispersion, has the same sign as r²SCAN+rVV10."}], "rate_constants": {"about": "log₁₀ of rates in s⁻¹ over one saddle at one site, by harmonic transition-state theory. Each takes its method's energies, and r²SCAN+rVV10's quantum vibrations of the atoms that the zero-point terms cover, with those under 50 cm⁻¹ raised to that. The spread is that of the methods with dispersion. It isn't the whole error, since tunnelling, other paths, anharmonic motion and the other atoms' entropy are left out. None is given where a barrier is too low for the theory, or from a molecule that the method binds by under 3kT. They haven't been checked against measurements, and aren't rates of growth or etching.", "tables": [{"of": "From the gas over the saddle. It's for a free site and an ideal gas at 1 Torr, and holds while adsorbed molecules mostly desorb again. None is given where they would mostly fill the site.", "rates": [{"celsius": 25, "log10_per_second": {"r²SCAN+rVV10": -19.5, "HSE06-D3(BJ)": -20.9, "rev-vdW-DF2": -17.3, "RPBE": -21.9, "ωB97M-V": -23.2}, "spread_in_decades": 5.9}, {"celsius": 250, "log10_per_second": {"r²SCAN+rVV10": -9.7, "HSE06-D3(BJ)": -10.4, "rev-vdW-DF2": -8.4, "RPBE": -11.0, "ωB97M-V": -11.8}, "spread_in_decades": 3.4}, {"celsius": 600, "log10_per_second": {"r²SCAN+rVV10": -4.3, "HSE06-D3(BJ)": -4.8, "rev-vdW-DF2": -3.6, "RPBE": -5.1, "ωB97M-V": -5.6}, "spread_in_decades": 2.0}]}, {"of": "From the adsorbed complex over the saddle. The molecule can desorb instead, so this doesn't rank gases by how readily they react.", "rates": [{"celsius": 25, "log10_per_second": {"r²SCAN+rVV10": -14.1, "HSE06-D3(BJ)": -14.6, "rev-vdW-DF2": -11.1, "RPBE": null, "ωB97M-V": -17.3}, "spread_in_decades": 6.2}, {"celsius": 250, "log10_per_second": {"r²SCAN+rVV10": -2.8, "HSE06-D3(BJ)": -3.1, "rev-vdW-DF2": -1.1, "RPBE": null, "ωB97M-V": -4.7}, "spread_in_decades": 3.6}]}, {"of": "Backwards from the path's end over the saddle.", "rates": [{"celsius": 25, "log10_per_second": {"r²SCAN+rVV10": -17.4, "HSE06-D3(BJ)": -16.2, "rev-vdW-DF2": -14.0, "RPBE": -13.2, "ωB97M-V": -21.3}, "spread_in_decades": 7.3}, {"celsius": 250, "log10_per_second": {"r²SCAN+rVV10": -4.4, "HSE06-D3(BJ)": -3.7, "rev-vdW-DF2": -2.4, "RPBE": -2.0, "ωB97M-V": -6.6}, "spread_in_decades": 4.2}, {"celsius": 600, "log10_per_second": {"r²SCAN+rVV10": 2.6, "HSE06-D3(BJ)": 3.0, "rev-vdW-DF2": 3.8, "RPBE": 4.0, "ωB97M-V": 1.3}, "spread_in_decades": 2.5}]}]}, "states": {"about": "All of these are r²SCAN+rVV10's, unless a key names another method. An atom's number is its place in the cell, and a bonded neighbour is any atom within about 1.3 times the sum of the covalent radii, which at a saddle can be a mere contact. Energies count from the surface before the step, with any arriving gas far away. An imaginary wavenumber is from DFT's curvature along a direction that the optimiser's model gave, so its size is a lower limit. Stiff vibrations are the harmonic ones above 1300 cm⁻¹, of the atoms around the reacting bonds alone. Bader's charges are left out where their basins were doubtful, and on a slab with covalent bonds between like atoms, where their signs can mislead. Löwdin's are on another scale, and are too positive by the electrons that their orbitals miss, as their mean shows. A slab's gap and edges are those of the whole thin slab at its k-points, surface states and underside included, so they aren't the material's own. Those points omit Γ, so they can overstate even the slab's gap, and serve only to compare states. Where a molecule has no bound empty level, its LUMO is a state of its box. The dipole is the whole cell's, and is positive where its positive end is on top.", "in_order": [{"state": "the surface before the step", "is": "a minimum", "lengths_Å": {"Ge50–Si53": 2.44}, "stiff_vibrations_per_cm": [2062, 2162], "bonded_neighbours_Å": {"Ge50": "H74 1.54, Si47 2.40, Si42 2.41, Si53 2.44", "Si53": "H77 1.49, Ge46 2.38, Ge45 2.39, Ge50 2.44"}, "loewdin_charges_e": {"Ge50": 0.02, "Si53": 0.23, "mean of all atoms": 0.03}, "gap_eV": {"r²SCAN+rVV10": 1.68, "HSE06-D3(BJ)": 2.07}, "band_edges_from_the_vacuum_eV": {"r²SCAN+rVV10": {"highest_filled": -5.06, "lowest_empty": -3.38}, "HSE06-D3(BJ)": {"highest_filled": -5.27, "lowest_empty": -3.2}}, "dipole_e_Å": 0.01}, {"state": "the arriving gas", "is": "a molecule of HF", "lengths_Å": {"F81–H82": 0.92}, "stiff_vibrations_per_cm": [4095], "bonded_neighbours_Å": {"F81": "H82 0.92", "H82": "F81 0.92"}, "loewdin_charges_e": {"F81": -0.46, "H82": 0.53, "mean of all atoms": 0.04}, "homo_lumo_gap_eV": {"r²SCAN+rVV10": 9.73, "HSE06-D3(BJ)": 10.74}}, {"state": "the adsorbed complex", "is": "a minimum off the path, the lowest that was found with the gas whole, which may lie at another site", "energy_eV": -0.24, "lengths_Å": {"F81–H82": 0.93, "H82–H80": 1.77, "H82–Ge56": 2.7}, "stiff_vibrations_per_cm": [2062, 2182, 3806], "bonded_neighbours_Å": {"Ge56": "H80 1.56, Si48 2.41, Si51 2.44, Ge41 2.44", "H80": "Ge56 1.56", "F81": "H82 0.93", "H82": "F81 0.93"}, "loewdin_charges_e": {"Ge56": 0.04, "H80": -0.06, "F81": -0.45, "H82": 0.49, "mean of all atoms": 0.03}, "gap_eV": {"r²SCAN+rVV10": 1.67, "HSE06-D3(BJ)": 2.07}, "dipole_e_Å": -0.01}, {"state": "the path's start", "is": "a minimum", "energy_eV": -0.17, "lengths_Å": {"Ge50–F81": 3.52, "Si53–H82": 2.72, "F81–H82": 0.93, "Ge50–Si53": 2.44}}, {"state": "the saddle", "is": "a saddle", "energy_eV": 1.39, "lengths_Å": {"Ge50–F81": 2.24, "Si53–H82": 2.02, "F81–H82": 1.02, "Ge50–Si53": 3.28}, "angles_deg": {"H82–F81–Ge50": 82, "Si53–Ge50–F81": 63, "F81–H82–Si53": 170, "Ge50–Si53–H82": 45}, "imaginary_wavenumber_per_cm": 256, "stiff_vibrations_per_cm": [2035, 2091, 2199], "bonded_neighbours_Å": {"Ge50": "H74 1.54, F81 2.24, Si47 2.38, Si42 2.39", "Si53": "H77 1.51, Ge46 2.37, Ge45 2.38", "F81": "H82 1.02, Ge50 2.24", "H82": "F81 1.02"}, "loewdin_charges_e": {"Ge50": 0.32, "Si53": -0.01, "F81": -0.42, "H82": 0.35, "mean of all atoms": 0.03}, "gap_eV": {"r²SCAN+rVV10": 1.48, "HSE06-D3(BJ)": 1.91}, "dipole_e_Å": -0.14}, {"state": "the path's end", "is": "a minimum", "energy_eV": -0.43, "lengths_Å": {"Ge50–F81": 1.76, "Si53–H82": 1.48, "F81–H82": 2.35, "Ge50–Si53": 4.3}, "stiff_vibrations_per_cm": [2050, 2165, 2247], "bonded_neighbours_Å": {"Ge50": "H74 1.54, F81 1.76, Si47 2.39, Si42 2.40", "Si53": "H82 1.48, H77 1.49, Ge46 2.38, Ge45 2.38", "F81": "Ge50 1.76", "H82": "Si53 1.48"}, "loewdin_charges_e": {"Ge50": 0.62, "Si53": 0.33, "F81": -0.49, "H82": -0.02, "mean of all atoms": 0.03}, "gap_eV": {"r²SCAN+rVV10": 1.7, "HSE06-D3(BJ)": 2.1}, "dipole_e_Å": -0.16}]}, "structures": {"about": "Positions in Å of the reacting groups and the atoms that hold them, with the vacuum along +z. The minima and saddles are r²SCAN+rVV10's. The slab is periodic in its plane, so two bonded atoms may be printed a cell apart.", "the path's start": "Si42 6.99 6.83 13.85; Ge45 9.62 4.23 13.85; Ge46 12.37 6.99 13.92; Si47 9.78 9.61 13.90; Ge50 8.79 7.80 15.12; Si53 10.52 6.07 15.10; H74 8.39 8.16 16.55; H77 10.86 5.67 16.51; F81 8.46 5.53 17.79; H82 9.34 5.57 17.49", "the saddle": "Si42 6.94 6.81 13.81; Ge45 9.67 4.25 13.88; Ge46 12.34 6.96 13.96; Si47 9.82 9.65 13.88; Ge50 8.34 8.24 15.10; Si53 10.65 5.92 15.26; H74 7.46 9.12 16.03; H77 11.36 5.18 16.36; F81 8.81 7.43 17.14; H82 9.47 6.87 16.61", "the path's end": "Si42 6.93 6.85 13.84; Ge45 9.67 4.20 13.87; Ge46 12.38 6.96 13.95; Si47 9.77 9.68 13.91; Ge50 8.15 8.44 15.15; Si53 11.18 5.39 15.27; H74 7.16 9.41 15.82; H77 12.19 4.38 15.72; F81 8.89 7.64 16.54; H82 10.53 5.96 16.47"}, "run_times": ["search for the step's paths with the learned potential PET-MAD and D3(BJ) (82 atoms): 1,101 s on 16 vCPUs (AMD EPYC).", "starts for a second search with the learned potential PET-MAD and D3(BJ) (82 atoms): 176 s on 8 vCPUs (Intel Xeon).", "searches for saddles and their ends with a learned potential, and not DFT (82 atoms): 10 s on one shared H100.", "single points on a second search's paths with the learned potential PET-MAD and D3(BJ) (82 atoms): 40 s on 4 vCPUs (AMD EPYC).", "r²SCAN+rVV10 relaxation, with the learned potential PET-MAD choosing the steps, 5 runs (80 to 82 atoms): 38 to 117 s each on 16 vCPUs (AMD EPYC, AMD EPYC 9755, Intel Xeon, Intel Xeon 6975P-C).", "r²SCAN+rVV10 single point, with a search for lower electronic states, 8 runs (80 to 82 atoms): 77 to 182 s each on 16 vCPUs (AMD EPYC, AMD EPYC 9755, Intel Xeon, Intel Xeon 6975P-C).", "r²SCAN+rVV10 relaxation of a molecule in the DFT code, with the learned potential PET-MAD choosing the steps (2 atoms): 11 s on 8 vCPUs (AMD EPYC).", "r²SCAN+rVV10 single point of a molecule in the DFT code, with a search for lower electronic states (2 atoms): 17 s on 8 vCPUs (AMD EPYC).", "r²SCAN+rVV10 search for saddles and their ends in the DFT code, with the learned potential PET-MAD choosing the steps (82 atoms): 636 s on 16 vCPUs (Intel Xeon).", "rev-vdW-DF2 single point, with a search for lower electronic states, 2 runs (80 to 82 atoms): 45 to 142 s each on 16 vCPUs (AMD EPYC, AMD EPYC 9755).", "RPBE single point, with a search for lower electronic states, 2 runs (80 to 82 atoms): 48 to 71 s each on 16 vCPUs (AMD EPYC, Intel Xeon 6975P-C).", "HSE06-D3(BJ) single point, with a search for lower electronic states (82 atoms): 19 s on one H100.", "ωB97M-V single point, with a search for lower electronic states, 2 runs (80 to 82 atoms): 54 to 58 s each on one H100.", "rev-vdW-DF2 single point of a molecule in the DFT code, with a search for lower electronic states (2 atoms): 9 s on 8 vCPUs (AMD EPYC).", "RPBE single point of a molecule in the DFT code, with a search for lower electronic states (2 atoms): 6 s on 8 vCPUs (AMD EPYC).", "HSE06-D3(BJ) single point of a molecule in the DFT code, with a search for lower electronic states (2 atoms): 12 s on 8 vCPUs (AMD EPYC).", "ωB97M-V single point of a molecule in the DFT code, with a search for lower electronic states (2 atoms): 30 s on 8 vCPUs (AMD EPYC).", "HSE06-D3(BJ) single point, with a search for lower electronic states (80 atoms): 22 s on one H200.", "rev-vdW-DF2 single points on 3 structures in the DFT code, with a search for lower electronic states (82 atoms): 339 s on 16 vCPUs (AMD EPYC 9755).", "RPBE single points on 3 structures in the DFT code, with a search for lower electronic states (82 atoms): 281 s on 16 vCPUs (AMD EPYC 9755).", "HSE06-D3(BJ) single points on 3 structures in the DFT code, with a search for lower electronic states (82 atoms): 55 s on one H100.", "ωB97M-V single points on 3 structures in the DFT code, with a search for lower electronic states (82 atoms): 176 s on one H100.", "r²SCAN+rVV10 force constants by finite differences in the DFT code, 4 runs (80 to 82 atoms): 374 to 1,381 s each on 16 vCPUs (AMD EPYC, AMD EPYC 9755).", "r²SCAN+rVV10 force constants by finite differences in the DFT code (2 atoms): 25 s on 8 vCPUs (AMD EPYC)."]}